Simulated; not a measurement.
{"formula": "Cu12Sb4S13", "space_group": "I-43m", "property": "the elastic constants, and the bulk, shear and Young's moduli, in HSE06+D3", "method": {"name": "small strains in HSE06, starting from the crystal as relaxed in HSE06+D3", "program": "dft", "run_in": "HSE06+D3", "in_general": "The crystal is relaxed in HSE06, with D3 dispersion if its ground state is in HSE06+D3 or has layers, chains or molecules, and strained slightly along each independent direction, in its magnetic order. Each cell's atoms are relaxed on a coarse k-mesh, and r²SCAN's change of stress on a fine one corrects for that, except in magnetic, correlated or nearly gapless insulators. The moduli are Hill's means at 0 K. The DFT code relaxes the crystal and each strained cell's atoms, and gives the stresses. Our own scripts combine them and fit the constants."}, "structure": {"cell": {"a": 10.194}, "sites": [["Cu", "12d", 0.25, 0.5, 0], ["Cu", "12e", 0.2207, 0, 0], ["Sb", "8c", 0.2278, 0.2278, 0.2278], ["S", "2a", 0, 0, 0], ["S", "24g", 0.1176, 0.1176, 0.6362]], "relaxed_in": "HSE06+D3", "starting_structure": "a measured one from the Crystallography Open Database"}, "values": {"bulk_modulus_in_HSE06+D3_in_GPa": null, "shear_modulus_in_HSE06+D3_in_GPa": null, "Young's_modulus_in_HSE06+D3_in_GPa": null}, "notes_on_the_results": {"notes": ["There are no elastic constants in HSE06+D3. The strained cells are first relaxed in r²SCAN+rVV10, from the hybrid's structure. There a strain of about 2% moves atoms by up to 0.48 Å, too far for the stresses to be taken as linear in it, and one cell gains 3 meV per atom by that. So in that functional, and at that lattice, the crystal is very soft along that motion, or unstable."]}, "run_times": {"this_calculation": ["r²SCAN+rVV10 relaxation in a fixed cell for the elastic constants, 3 runs (29 atoms, 7×7×7 k-mesh, spin-polarised): from 3.8 min (5 steps) to 35 min (10 steps) on 16 vCPUs (AMD EPYC), summing to 66 min."]}}